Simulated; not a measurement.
{"formula": "NaGaO2", "space_group": "R-3m", "property": "lattice thermal conductivity", "of": {"temperature_K": 300}, "method": {"name": "the phonons' Boltzmann equation with three-phonon, four-phonon and isotope scattering, and wave-like tunnelling between branches, on forces from r²SCAN", "program": "The DFT code, phono3py 4.13 and FourPhonon 1.3, with our own scripts for the force constants", "known_error": "In our test of r²SCAN near 300 K on 44 crystals that are bonded in three dimensions, it lay typically 13% above single crystals' measured values and 50% above polycrystals', and one in ten was off by a factor of 2."}, "notes": ["The conductivity is a mean over directions, for the perfect lattice as it is at 0 K, whether or not that survives to this temperature.", "The force constants were fitted to the forces in 108 randomly displaced supercells, with Born charges found by perturbation theory with r²SCAN.", "The strongest bonds set the cubic forces' share, which says little of a loosely held atom.", "The carriers' medians are weighted by the heat that each mode carries, and that of the free path needn't be the product of the other two. These medians follow whichever modes still carry the heat, so more scattering can raise them.", "Branches are counted from the lowest at each wavevector.", "The phonons' mesh has 3,969 wavevectors, and a listed mode's share of the heat is that of all its equivalent wavevectors together. The modes nearest Γ also stand for the longer waves that the mesh misses, so their shares, and those of the lowest frequencies, depend on the mesh.", "Tunnelling between branches is in the conductivity, and is left out of the shares of the heat and of the medians.", "The grains' walls are taken to scatter every phonon. The values by axis within one grain include tunnelling.", "The crystal is taken as perfectly ordered, and any mixing of its elements on one kind of site, as in a solid solution, would usually lower the conductivity, and greatly if their masses differ widely.", "Wavevectors q are in the reciprocal axes of the conventional cell.", "The remaining notes are on the crystal's structure and ground state.", "The gap in r²SCAN is typically 20 to 30% too narrow, by our tests."], "structure": {"cell": {"a": 2.977, "c": 15.946}, "sites": [["Na", "3a", 0, 0, 0], ["Ga", "3b", 0, 0, 0.5], ["O", "6c", 0, 0, 0.2328]], "relaxed_in": "r²SCAN", "starting_structure": "a calculated one from the Materials Cloud three-dimensional crystals database, as copied in the data set Massive Atomic Diversity"}, "values": {"conductivity_W_per_m_K": 12, "conductivity_by_axis_W_per_m_K": {"a": 15, "b": 15, "c": 7.6}, "isotopically_pure_conductivity_W_per_m_K": 13, "conductivity_in_100_nm_grains_W_per_m_K": 9.0, "conductivity_by_axis_within_one_100_nm_grain_W_per_m_K": {"a": 11, "b": 11, "c": 4.7}, "frequency_below_which_heat_is_carried_in_100_nm_grains_cm-1": {"50%": 144, "90%": 290}, "percent_of_heat_by_the_lowest_three_branches_in_100_nm_grains": 71, "lattice_thermal_diffusivity_mm2_per_s": 3.9, "isochoric_heat_capacity_MJ_per_m3_K": 3.21, "heat_carriers": {"median_free_path_nm": 21, "median_speed_km_per_s": 3.9, "median_lifetime_ps": 4.8, "percent_of_heat_capacity_that_carries_half_the_heat": 1.9}, "frequency_below_which_heat_is_carried_cm-1": {"50%": 120, "90%": 260}, "percent_of_heat_by_frequency_cm-1": {"0 to 50": 18, "50 to 100": 24, "100 to 150": 21, "150 to 200": 14, "200 to 250": 11, "250 to 300": 5, "300 to 350": 2, "over 350": 5}, "percent_of_heat_by_branch": {"1": 15, "2": 34, "3": 30, "4": 7, "5": 6, "6": 3, "7 to 12": 5}, "modes_that_carry_the_most_heat": [{"branch": 3, "at": "q = (1/21, 0, 0)", "equivalent_wavevectors": 6, "frequency_cm-1": 47, "speed_km_per_s": 7.6, "lifetime_ps": 42, "percent_of_heat": 5.2}, {"branch": 2, "at": "q = (0, 1/21, 1/3)", "equivalent_wavevectors": 6, "frequency_cm-1": 41, "speed_km_per_s": 4.4, "lifetime_ps": 60, "percent_of_heat": 2.4}, {"branch": 3, "at": "q = (0, 0, 1/3)", "equivalent_wavevectors": 2, "frequency_cm-1": 47, "speed_km_per_s": 6.6, "lifetime_ps": 60, "percent_of_heat": 2.4}, {"branch": 2, "at": "q = (1/21, 0, 1/3)", "equivalent_wavevectors": 6, "frequency_cm-1": 42, "speed_km_per_s": 4.4, "lifetime_ps": 52, "percent_of_heat": 2.1}, {"branch": 2, "at": "q = (1/21, 0, 0)", "equivalent_wavevectors": 6, "frequency_cm-1": 26, "speed_km_per_s": 4.2, "lifetime_ps": 55, "percent_of_heat": 2.1}, {"branch": 3, "at": "q = (0, 1/21, 1/3)", "equivalent_wavevectors": 6, "frequency_cm-1": 62, "speed_km_per_s": 6.6, "lifetime_ps": 18, "percent_of_heat": 1.7}, {"branch": 3, "at": "q = (1/21, 1/21, 1/3)", "equivalent_wavevectors": 12, "frequency_cm-1": 88, "speed_km_per_s": 6.9, "lifetime_ps": 9.3, "percent_of_heat": 1.4}, {"branch": 3, "at": "q = (1/21, 1/21, 0)", "equivalent_wavevectors": 6, "frequency_cm-1": 81, "speed_km_per_s": 7.4, "lifetime_ps": 15, "percent_of_heat": 1.4}], "heat_capacity_weighted_anharmonic_linewidth_percent_of_frequency": 2.3, "cubic_forces_at_classical_thermal_displacements_percent_of_harmonic": 16, "four_phonon_percent_of_heat_carrying_phonons_scattering": 5, "tunnelling_percent_of_conductivity": 2}, "ground_state": {"method": "r²SCAN", "program": "dft", "energy_above_hull_meV_per_atom": 16, "magnetic_order": "none"}, "notes_on_the_results": {"notes": ["The conductivity would be 6% higher without four-phonon scattering, and 2% lower in the relaxation-time approximation.", "Our own correction for the longest sound waves, which phono3py's mesh samples poorly, gives 8% of the conductivity.", "By the fitted force constants, the lowest optical mode at Γ is 178 cm⁻¹, moving the atoms mostly perpendicular to c, with 76% of its kinetic energy on Na and 24% on Ga; and the lowest mode of the waves that double the cell, at q = (0, 0, 3/2), is 81 cm⁻¹, moving the atoms mostly perpendicular to c, with 77% of its kinetic energy on Ga and 23% on O. A mode can be low because its atoms are heavy, so these shares needn't show which atom is held most loosely.", "A separate calculation of its harmonic spectrum, by frozen waves, found no imaginary mode at its own wavevectors.", "The remaining notes are on the crystal's structure and ground state.", "The crystal lies 16 meV per atom above another structure of this formula, a measured one (COD 1535667) in space group Pna2_1."]}, "run_times": {"this_property": ["Drawing of randomly displaced supercells: 1 s on 4 vCPUs (AMD EPYC).", "r²SCAN single point, 112 runs: from 4 s (16 atoms, 2×2×2 k-mesh) to 16 s (32 atoms, 24 k-points) on 4 vCPUs (AMD EPYC), summing to 14 min.", "r²SCAN DFPT permittivity and Born charges with their ground state (4 atoms, 256 k-points, further k-points of its own for the field's response): 10 s on 4 vCPUs (AMD EPYC).", "phono3py and FourPhonon, phonon Boltzmann transport with three-phonon scattering and randomly sampled four-phonon processes, after a fit of force constants to given forces (4 atoms, 3,969 three-phonon q-points): 3.3 min on 16 vCPUs (Intel Xeon).", "Together these used 1.8 vCPU-hours."]}}